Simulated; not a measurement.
{"formula": "Ga8BiAs7", "space_group": "F-43m", "property": "surface energy and band edges", "of": {"face": "(3 3 1)", "terminations": ["3 Ga, with Ga at 0.12 Å beneath it as cut", "4 As, with 4 Ga at 0.35 Å beneath it as cut"]}, "method": {"name": "r²SCAN on a slab", "program": "dft"}, "notes": ["The cut breaks 6.9 Ga–As (2.45 to 2.49 Å) and 1.4 Ga–Bi (2.61 Å) bonds per nm², for the two new faces together.", "The slab's two sides differ, so its energy and stress are their means, and any pair of numbers is in the order of the terminations.", "The slab is bare and stoichiometric. A learned potential (PET-OMat) chose its cut.", "The values leave out spin–orbit coupling.", "The remaining notes are on the crystal's structure and ground state.", "Without spin–orbit coupling, the gap in r²SCAN of a compound of Pb, Bi or Po can be far wider than the real one, as it is in PbTe and Bi₂Te₃.", "With spin–orbit coupling a gap in r²SCAN is usually too narrow, so it needn't be nearer the real one than the gap without."], "caution": "Some of these results are doubtful; see the notes after them.", "structure": {"cell": {"a": 11.507}, "sites": [["Ga", "16e", 0.1312, 0.1312, 0.1312], ["Ga", "16e", 0.6246, 0.6246, 0.6246], ["Bi", "4a", 0, 0, 0], ["As", "4b", 0.5, 0.5, 0.5], ["As", "24g", 0.0001, 0.25, 0.25]], "relaxed_in": "r²SCAN", "starting_structure": "an ordered model of a disordered alloy, made by putting other elements into a structure from the Materials Project or the Crystallography Open Database and relaxing it with the learned potential PET-OMat", "slab": {"atoms": 96, "thickness_A": 15.8, "surface_cell": {"a": 8.14, "b": 18.19, "gamma": 77.1}}}, "values": {"mean_surface_energy_J_per_m2": null, "ionisation_energy_eV": null, "electron_affinity_eV": null}, "ground_state": {"method": "r²SCAN", "program": "dft", "energy_above_hull_meV_per_atom": 37, "magnetic_order": "none"}, "notes_on_the_results": {"notes": ["As cut, the slab seems to have an electric field inside, from a polar cut or from charge that passes between its sides, and it wasn't relaxed. Another termination of this face needn't have one. Such a field tilts a slab's levels, and makes its energy depend on its thickness. So its figures are unreliable, and none is given as a value."], "on_the_method": {"known_error": "None applies, since it gives no value."}}, "run_times": {"this_property": ["The learned potential PET-OMat, first guess at the structure, which DFT may not use (16 atoms): 13 s on 4 vCPUs (AMD EPYC).", "The learned potential PET-OMat, screening and relaxations of candidate slabs, 5 runs (at most 128 atoms): from 93 s (1 face) to 4.1 min (7 faces) on 16 vCPUs (AMD EPYC), summing to 12 min.", "r²SCAN single point, 35 runs: from 17 s (48 atoms, 4 k-points, cell with vacuum) to 8.8 min (96 atoms, 28 k-points, cell with vacuum) on 16 vCPUs (AMD EPYC), summing to 95 min.", "r²SCAN single point, 4 runs: from 47 s (16 atoms, 108 k-points) to 86 s (32 atoms, 40 k-points) on 4 vCPUs (AMD EPYC), summing to 4.0 min.", "r²SCAN single point, 3 runs (160 atoms, cell with vacuum): from 13 min (16 k-points) to 21 min (20 k-points) on 32 vCPUs (Intel Xeon), summing to 47 min.", "r²SCAN relaxation in a fixed cell, 6 runs (cell with vacuum): from 51 s (48 atoms, 6 k-points, 4 steps) to 9.3 min (160 atoms, 4 k-points, 9 steps) on 16 vCPUs (AMD EPYC), summing to 23 min.", "r²SCAN relaxation in a fixed cell (160 atoms, 12 k-points, cell with vacuum, 2 steps): 8.2 min on 32 vCPUs (AMD EPYC).", "r²SCAN single point with band energies, 2 runs (cell with vacuum): 3.1 min (80 atoms, 12 k-points, bands at 14 k-points) and 6.9 min (96 atoms, 8 k-points, bands at 17 k-points) on 16 vCPUs (AMD EPYC).", "r²SCAN single point with band energies (16 atoms, 4×4×4 k-mesh, bands at 1 k-point): 13 s on 4 vCPUs (AMD EPYC).", "r²SCAN single point with band energies (160 atoms, 20 k-points, bands at 14 k-points, cell with vacuum): 26 min on 32 vCPUs (Intel Xeon).", "HSE06 single point (16 atoms, 4×4×4 k-mesh): 36 s on 16 vCPUs (AMD EPYC).", "HSE06 single point with band energies (16 atoms, 4×4×4 k-mesh, bands at 2 k-points): 73 s on 16 vCPUs (AMD EPYC).", "HSE06 single point, 2 runs (cell with vacuum): 44 min (48 atoms, 4 k-points) and 89 min (64 atoms, 2 k-points) on 16 vCPUs (AMD EPYC).", "Together these used 117 vCPU-hours.", "These runs were for 10 cuts of its faces together."]}}